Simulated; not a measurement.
{"material": "amorphous Hf₁O₁.₂₂N₀.₅₂ on SiGe", "family": "amorphous insulators on silicon, germanium and other cubic channels", "design": {"channel": "SiGe", "host": "Hf", "guest": null, "share": 0.2, "nitrogen": 0.3}, "what": "one periodic stack of amorphous Hf₁O₁.₂₂N₀.₅₂ and SiGe(001), with two interfaces", "formula": "Hf45Ge44N28O64Si44", "method": "A stack is periodic, with two abrupt interfaces on SiGe(001), and has no native oxide, interlayer, hydrogen or fixed charge. The insulator has just enough extra anions to take the electrons of the faces' cut bonds. The channel is an unstrained, ordered cell of eight atoms, and not a random alloy. The insulator was melted and quenched between the faces by the learned potential PET-MAD, with every mass set to 25 u, under restraints that keep the channel whole, its back bonds free of anions, the anions apart and the film unpolarised. Then r²SCAN relaxed it for up to about eight steps at one k-point, with the channel's inner planes held, and lined up the two sides by the potentials at their atoms. The insulator's edges are medians over 6 cells of the glass alone, which PET-MAD quenched and r²SCAN relaxed. They are from PBE0 with 1/ε∞ of exact exchange, in one snapshot of PET-MAD's zero-point and 300 K vibrations. The channel's edges are HSE06's at r²SCAN's lattice, with the valence edge raised as spin–orbit coupling raises r²SCAN's. The code is our DFT code, but for the channel's lattice and spin–orbit shift and the glass's ε∞, which are VASP's.", "check_against_measurements": {"summary": "This method failed its check, against internal photoemission from one group on 12 channels and photoemission from seven groups on silicon. Between channels, a change in the insulator's conduction edge over the channel's valence edge was 0.68 eV off (root mean square), where 0.5 was allowed and predicting no change gives 0.70. A change of insulator was 0.69 eV off for electrons, against 0.64, and 0.87 for holes, against 0.92. Without silica, both were about twice as far off as predicting no change. Against internal photoemission, the conduction edges of insulators other than silica lay 0.5 eV too low on silicon, on average, and 0.5 eV too high on germanium. Barriers for holes were 0.7 eV too high on average, and Al₂O₃'s and HfO₂'s on silicon 0.9 to 2.3 eV too high. Nine of the alloy channels weren't compared, SiGe among them. The channel's gap, which the barrier for electrons subtracts, is unchecked, as are the density, the permittivity and the bonds.", "properties": {}}, "caveats": ["The potential feels no long-range field, and it sets where the ions near the interface end up, and so the interface's dipole. Melting eight pairs again in r²SCAN moved their mean barriers by up to 0.7 eV, and the standard errors leave that out.", "A stack has a gap if r²SCAN gives it over 0.3 eV at its one k-point. The others are averaged in, and the mean is unsound if they are the majority.", "By our own rule, a cell is partly crystallised if its cations' strongest Bragg peak is over half a perfect crystal's. Glassy ones have 0.15 to 0.4 of it, and some lie between.", "The hybrid's gaps of these glasses can miss those of real films by about 2 eV either way. Silica's is 9.9 eV against a measured 8.9 (Afanas'ev and Stesmans, 2000)."], "this_stack": {"electron_barrier_ev": 1.618, "hole_barrier_ev": 1.81, "r2scan_gap_at_one_k_point_ev": 0.042}, "mean_of_all_stacks": {"electron_barrier_ev": 1.677, "hole_barrier_ev": 1.75, "percent_with_a_gap": 50.0}, "partly_crystallised": false, "strongest_bragg_peak_of_the_cations": 0.262, "mean_atom_of_the_channel_faces": {"bonds_to_insulator_anions": 2.0, "bonds_to_insulator_cations": 0.062, "bonds_along_the_face": 0.0, "share_with_under_four_bonds": 0.062}, "largest_force_left_ev_angstrom": 0.107, "quench_ps": 13.8, "structure_from_learned_potential": {"lattice_angstrom": [[11.106, 0.0, 0.0], [0.0, 11.106, 0.0], [0.0, 0.0, 30.115]], "sites_fractional": [["Si", 0.9961, 0.9808, 0.4701], ["Ge", 0.2668, 0.2889, 0.47], ["Si", 0.9829, 0.4654, 0.4592], ["Ge", 0.2622, 0.7643, 0.4576], ["Si", 0.4751, 0.9821, 0.4606], ["Ge", 0.767, 0.2664, 0.4577], ["Si", 0.4859, 0.4825, 0.4647], ["Ge", 0.7818, 0.7783, 0.4579], ["Si", 0.1255, 0.3708, 0.414], ["Ge", 0.3716, 0.1338, 0.4202], ["Si", 0.117, 0.8788, 0.4166], ["Ge", 0.3798, 0.6152, 0.4155], ["Si", 0.6173, 0.3785, 0.4158], ["Ge", 0.8919, 0.119, 0.4175], ["Si", 0.6223, 0.8801, 0.4162], ["Ge", 0.889, 0.6234, 0.416], ["Si", 0.0057, 0.2466, 0.3689], ["Ge", 0.2466, 0.006, 0.3715], ["Si", 0.0053, 0.75, 0.3689], ["Ge", 0.2455, 0.5005, 0.3687], ["Si", 0.5006, 0.2478, 0.3705], ["Ge", 0.7495, 0.0043, 0.3705], ["Si", 0.5042, 0.7485, 0.3705], ["Ge", 0.7478, 0.5043, 0.3704], ["Si", 0.1223, 0.125, 0.3227], ["Ge", 0.3778, 0.375, 0.3227], ["Si", 0.1223, 0.625, 0.3227], ["Ge", 0.3778, 0.875, 0.3227], ["Si", 0.6223, 0.125, 0.3227], ["Ge", 0.8778, 0.375, 0.3227], ["Si", 0.6223, 0.625, 0.3227], ["Ge", 0.8778, 0.875, 0.3227], ["Si", 0.0027, 0.0, 0.2766], ["Ge", 0.2472, 0.25, 0.2766], ["Si", 0.0027, 0.5, 0.2766], ["Ge", 0.2472, 0.75, 0.2766], ["Si", 0.5027, 0.0, 0.2766], ["Ge", 0.7472, 0.25, 0.2766], ["Si", 0.5027, 0.5, 0.2766], ["Ge", 0.7472, 0.75, 0.2766], ["Si", 0.1223, 0.375, 0.2305], ["Ge", 0.3778, 0.125, 0.2305], ["Si", 0.1223, 0.875, 0.2305], ["Ge", 0.3778, 0.625, 0.2305], ["Si", 0.6223, 0.375, 0.2305], ["Ge", 0.8778, 0.125, 0.2305], ["Si", 0.6223, 0.875, 0.2305], ["Ge", 0.8778, 0.625, 0.2305], ["Si", 0.0027, 0.25, 0.1844], ["Ge", 0.2472, 0.0, 0.1844], ["Si", 0.0027, 0.75, 0.1844], ["Ge", 0.2472, 0.5, 0.1844], ["Si", 0.5027, 0.25, 0.1844], ["Ge", 0.7472, 0.0, 0.1844], ["Si", 0.5027, 0.75, 0.1844], ["Ge", 0.7472, 0.5, 0.1844], ["Si", 0.1223, 0.125, 0.1383], ["Ge", 0.3778, 0.375, 0.1383], ["Si", 0.1223, 0.625, 0.1383], ["Ge", 0.3778, 0.875, 0.1383], ["Si", 0.6223, 0.125, 0.1383], ["Ge", 0.8778, 0.375, 0.1383], ["Si", 0.6223, 0.625, 0.1383], ["Ge", 0.8778, 0.875, 0.1383], ["Si", 0.0107, 0.9954, 0.0929], ["Ge", 0.2481, 0.2525, 0.0903], ["Si", 0.0071, 0.5024, 0.092], ["Ge", 0.2532, 0.7429, 0.0905], ["Si", 0.5059, 0.9999, 0.0923], ["Ge", 0.7519, 0.2439, 0.0923], ["Si", 0.5076, 0.4961, 0.0938], ["Ge", 0.7418, 0.7494, 0.0915], ["Si", 0.1449, 0.4005, 0.0442], ["Ge", 0.3934, 0.1329, 0.0473], ["Si", 0.1234, 0.8707, 0.0442], ["Ge", 0.4236, 0.65, 0.0483], ["Si", 0.6301, 0.3743, 0.0478], ["Ge", 0.901, 0.1321, 0.0493], ["Si", 0.6138, 0.8714, 0.0434], ["Ge", 0.8693, 0.6193, 0.0487], ["Si", 0.0004, 0.2922, 0.0052], ["Ge", 0.2872, 0.983, 0.0043], ["Si", 0.967, 0.7561, 0.0014], ["Ge", 0.3195, 0.5077, 0.9964], ["Si", 0.4989, 0.2715, 0.9982], ["Ge", 0.7781, 0.9826, 0.0092], ["Si", 0.5197, 0.8443, 0.9725], ["Ge", 0.7612, 0.4843, 0.9973], ["O", 0.5553, 0.2477, 0.8555], ["O", 0.7502, 0.7083, 0.5079], ["N", 0.3035, 0.2958, 0.816], ["N", 0.1311, 0.1017, 0.7545], ["Hf", 0.5455, 0.0002, 0.7967], ["N", 0.2854, 0.9821, 0.5777], ["Hf", 0.2, 0.4311, 0.6894], ["N", 0.0305, 0.6743, 0.9602], ["O", 0.749, 0.4191, 0.8347], ["O", 0.8711, 0.8609, 0.9877], ["Hf", 0.7234, 0.211, 0.6957], ["O", 0.7516, 0.0373, 0.5787], ["N", 0.3511, 0.5449, 0.841], ["N", 0.3955, 0.3828, 0.4922], ["Hf", 0.2176, 0.6894, 0.86], ["Hf", 0.4163, 0.6176, 0.6484], ["Hf", 0.4154, 0.6783, 0.7928], ["O", 0.3006, 0.239, 0.6003], ["Hf", 0.6185, 0.1119, 0.9035], ["N", 0.5349, 0.2851, 0.5871], ["O", 0.8821, 0.98, 0.8827], ["O", 0.291, 0.0594, 0.9505], ["Hf", 0.6385, 0.4189, 0.6186], ["O", 0.7844, 0.3041, 0.6421], ["N", 0.4669, 0.619, 0.7305], ["Hf", 0.3672, 0.8494, 0.5437], ["N", 0.0198, 0.3648, 0.7091], ["Hf", 0.2173, 0.7298, 0.9658], ["O", 0.5363, 0.9568, 0.9368], ["O", 0.8773, 0.8971, 0.4806], ["O", 0.5583, 0.7216, 0.9467], ["O", 0.1025, 0.3884, 0.6292], ["Hf", 0.4778, 0.6297, 0.8976], ["O", 0.0372, 0.7466, 0.6281], ["N", 0.3188, 0.7432, 0.6056], ["O", 0.0375, 0.3515, 0.8014], ["O", 0.7469, 0.5263, 0.5835], ["O", 0.5784, 0.1567, 0.7606], ["O", 0.1193, 0.5274, 0.8659], ["N", 0.8565, 0.1818, 0.802], ["N", 0.0382, 0.0442, 0.5196], ["Hf", 0.9084, 0.1183, 0.9297], ["Hf", 0.8397, 0.9581, 0.7075], ["O", 0.7517, 0.8141, 0.6814], ["O", 0.6803, 0.0489, 0.8399], ["Hf", 0.9918, 0.7506, 0.7888], ["O", 0.0048, 0.5667, 0.5786], ["O", 0.5274, 0.8322, 0.7711], ["N", 0.7763, 0.236, 0.8974], ["O", 0.374, 0.0517, 0.7755], ["Hf", 0.0613, 0.9156, 0.8821], ["O", 0.5482, 0.2163, 0.9521], ["Hf", 0.2117, 0.9755, 0.7978], ["O", 0.7516, 0.76, 0.5964], ["O", 0.0263, 0.9392, 0.811], ["O", 0.6971, 0.0376, 0.6693], ["N", 0.3752, 0.8743, 0.476], ["Hf", 0.2058, 0.0917, 0.6941], ["Hf", 0.9001, 0.4992, 0.7316], ["O", 0.5519, 0.4636, 0.9009], ["O", 0.0629, 0.4971, 0.5017], ["N", 0.2064, 0.2755, 0.5277], ["O", 0.5987, 0.5472, 0.6647], ["Hf", 0.6842, 0.268, 0.8028], ["Hf", 0.357, 0.9364, 0.9013], ["Hf", 0.4141, 0.2466, 0.6509], ["Hf", 0.1141, 0.7551, 0.6875], ["Hf", 0.8759, 0.6394, 0.6156], ["O", 0.736, 0.9806, 0.7583], ["N", 0.2173, 0.0206, 0.863], ["O", 0.232, 0.6148, 0.6724], ["Hf", 0.6025, 0.7472, 0.7181], ["O", 0.5504, 0.5676, 0.5007], ["N", 0.8198, 0.7984, 0.8057], ["N", 0.9769, 0.242, 0.5762], ["O", 0.519, 0.3736, 0.7769], ["N", 0.3174, 0.5932, 0.941], ["Hf", 0.3704, 0.915, 0.6378], ["N", 0.3661, 0.8492, 0.9802], ["O", 0.0334, 0.6417, 0.7304], ["O", 0.4048, 0.3774, 0.9858], ["N", 0.2406, 0.7779, 0.7973], ["O", 0.5687, 0.3153, 0.6808], ["N", 0.7554, 0.3567, 0.7411], ["Hf", 0.9744, 0.264, 0.6475], ["Hf", 0.3927, 0.2369, 0.7639], ["Hf", 0.1981, 0.4408, 0.8106], ["O", 0.9207, 0.4265, 0.9012], ["O", 0.7095, 0.6043, 0.7485], ["O", 0.221, 0.741, 0.5198], ["Hf", 0.4141, 0.3611, 0.8658], ["O", 0.383, 0.0741, 0.6726], ["Hf", 0.8816, 0.1215, 0.5428], ["O", 0.9932, 0.866, 0.7232], ["O", 0.8761, 0.3654, 0.0007], ["N", 0.294, 0.2655, 0.7058], ["O", 0.2316, 0.4904, 0.7509], ["Hf", 0.0792, 0.3991, 0.5588], ["O", 0.3649, 0.4333, 0.6496], ["O", 0.9142, 0.5746, 0.7955], ["O", 0.7342, 0.1998, 0.5133], ["O", 0.3994, 0.7757, 0.8681], ["O", 0.8778, 0.3732, 0.4777], ["O", 0.8602, 0.5571, 0.6712], ["N", 0.9001, 0.1403, 0.6987], ["Hf", 0.7323, 0.4188, 0.9033], ["O", 0.2992, 0.2973, 0.9077], ["Hf", 0.5953, 0.123, 0.5592], ["N", 0.0513, 0.2298, 0.9596], ["Hf", 0.9263, 0.3023, 0.8508], ["O", 0.4981, 0.5369, 0.5887], ["Hf", 0.3721, 0.3797, 0.5611], ["O", 0.5186, 0.0426, 0.5083], ["N", 0.2047, 0.8177, 0.9106], ["O", 0.0274, 0.1779, 0.8758], ["Hf", 0.7506, 0.6356, 0.8202], ["Hf", 0.9732, 0.6027, 0.8994], ["O", 0.2384, 0.5052, 0.5698], ["N", 0.512, 0.8033, 0.6612], ["O", 0.2293, 0.903, 0.6843], ["O", 0.5374, 0.8046, 0.5625], ["Hf", 0.1683, 0.6682, 0.5783], ["Hf", 0.6323, 0.6543, 0.5505], ["O", 0.0525, 0.0064, 0.9388], ["Hf", 0.1784, 0.1694, 0.916], ["Hf", 0.9895, 0.2189, 0.7537], ["Hf", 0.8408, 0.9857, 0.8179], ["N", 0.0306, 0.7379, 0.8575], ["O", 0.1061, 0.1266, 0.6398], ["O", 0.7492, 0.0572, 0.9566], ["O", 0.4728, 0.0199, 0.8588], ["O", 0.5699, 0.6486, 0.8326], ["Hf", 0.5954, 0.4683, 0.7276], ["O", 0.7899, 0.6101, 0.8862], ["Hf", 0.1679, 0.1235, 0.5692], ["Hf", 0.6547, 0.8935, 0.6256], ["O", 0.5221, 0.0142, 0.6057]]}, "structure_after_r2scan": {"lattice_angstrom": [[11.106, 0.0, 0.0], [0.0, 11.106, 0.0], [0.0, 0.0, 30.115]], "sites_fractional": [["Si", 0.9911, 0.9806, 0.4693], ["Ge", 0.2636, 0.2903, 0.4694], ["Si", 0.9807, 0.4676, 0.4577], ["Ge", 0.2597, 0.7665, 0.4573], ["Si", 0.4715, 0.9826, 0.4601], ["Ge", 0.7633, 0.2682, 0.4565], ["Si", 0.4826, 0.4833, 0.4632], ["Ge", 0.7764, 0.7767, 0.4573], ["Si", 0.1235, 0.3715, 0.4128], ["Ge", 0.369, 0.1349, 0.4193], ["Si", 0.1151, 0.8789, 0.4161], ["Ge", 0.3754, 0.6173, 0.4153], ["Si", 0.6149, 0.3783, 0.4149], ["Ge", 0.8873, 0.1206, 0.4171], ["Si", 0.6195, 0.88, 0.416], ["Ge", 0.8849, 0.6252, 0.4151], ["Si", 0.0043, 0.2459, 0.3686], ["Ge", 0.2462, 0.0045, 0.371], ["Si", 0.0042, 0.7496, 0.3686], ["Ge", 0.245, 0.5, 0.3681], ["Si", 0.4993, 0.2475, 0.3699], ["Ge", 0.7484, 0.0022, 0.37], ["Si", 0.5023, 0.7484, 0.3703], ["Ge", 0.7473, 0.5023, 0.37], ["Si", 0.1223, 0.125, 0.3227], ["Ge", 0.3778, 0.375, 0.3227], ["Si", 0.1223, 0.625, 0.3227], ["Ge", 0.3778, 0.875, 0.3227], ["Si", 0.6223, 0.125, 0.3227], ["Ge", 0.8778, 0.375, 0.3227], ["Si", 0.6223, 0.625, 0.3227], ["Ge", 0.8778, 0.875, 0.3227], ["Si", 0.0027, 0.0, 0.2766], ["Ge", 0.2472, 0.25, 0.2766], ["Si", 0.0027, 0.5, 0.2766], ["Ge", 0.2472, 0.75, 0.2766], ["Si", 0.5027, 0.0, 0.2766], ["Ge", 0.7472, 0.25, 0.2766], ["Si", 0.5027, 0.5, 0.2766], ["Ge", 0.7472, 0.75, 0.2766], ["Si", 0.1223, 0.375, 0.2305], ["Ge", 0.3778, 0.125, 0.2305], ["Si", 0.1223, 0.875, 0.2305], ["Ge", 0.3778, 0.625, 0.2305], ["Si", 0.6223, 0.375, 0.2305], ["Ge", 0.8778, 0.125, 0.2305], ["Si", 0.6223, 0.875, 0.2305], ["Ge", 0.8778, 0.625, 0.2305], ["Si", 0.0027, 0.25, 0.1844], ["Ge", 0.2472, 0.0, 0.1844], ["Si", 0.0027, 0.75, 0.1844], ["Ge", 0.2472, 0.5, 0.1844], ["Si", 0.5027, 0.25, 0.1844], ["Ge", 0.7472, 0.0, 0.1844], ["Si", 0.5027, 0.75, 0.1844], ["Ge", 0.7472, 0.5, 0.1844], ["Si", 0.1223, 0.125, 0.1383], ["Ge", 0.3778, 0.375, 0.1383], ["Si", 0.1223, 0.625, 0.1383], ["Ge", 0.3778, 0.875, 0.1383], ["Si", 0.6223, 0.125, 0.1383], ["Ge", 0.8778, 0.375, 0.1383], ["Si", 0.6223, 0.625, 0.1383], ["Ge", 0.8778, 0.875, 0.1383], ["Si", 0.0067, 0.9971, 0.0926], ["Ge", 0.2481, 0.2525, 0.09], ["Si", 0.0052, 0.5035, 0.0916], ["Ge", 0.2485, 0.7476, 0.0908], ["Si", 0.5036, 0.0006, 0.0919], ["Ge", 0.7498, 0.2448, 0.0923], ["Si", 0.5087, 0.4955, 0.0932], ["Ge", 0.7411, 0.7483, 0.0915], ["Si", 0.1363, 0.3937, 0.0433], ["Ge", 0.3888, 0.1308, 0.0453], ["Si", 0.1158, 0.8692, 0.0434], ["Ge", 0.4028, 0.6387, 0.0481], ["Si", 0.6272, 0.3719, 0.0468], ["Ge", 0.8938, 0.1301, 0.0477], ["Si", 0.6082, 0.8676, 0.0434], ["Ge", 0.8648, 0.6167, 0.0475], ["Si", 0.9908, 0.2878, 0.0032], ["Ge", 0.2794, 0.979, 0.0039], ["Si", 0.9601, 0.7545, 0.0002], ["Ge", 0.306, 0.4994, 0.9935], ["Si", 0.4951, 0.2699, 0.9971], ["Ge", 0.7705, 0.9788, 0.0083], ["Si", 0.5114, 0.8401, 0.9722], ["Ge", 0.7546, 0.4824, 0.9957], ["O", 0.5424, 0.2403, 0.8549], ["O", 0.748, 0.7048, 0.507], ["N", 0.2928, 0.2899, 0.8151], ["N", 0.1232, 0.0962, 0.7525], ["Hf", 0.5352, 0.9931, 0.7945], ["N", 0.2815, 0.9816, 0.5769], ["Hf", 0.1907, 0.4287, 0.6889], ["N", 0.0224, 0.6744, 0.9581], ["O", 0.7361, 0.4111, 0.8331], ["O", 0.863, 0.858, 0.9863], ["Hf", 0.715, 0.2017, 0.6953], ["O", 0.7478, 0.0367, 0.5766], ["N", 0.3402, 0.5382, 0.8392], ["N", 0.3912, 0.3852, 0.4903], ["Hf", 0.2067, 0.6825, 0.8587], ["Hf", 0.4099, 0.6132, 0.6471], ["Hf", 0.4038, 0.6704, 0.7909], ["O", 0.2943, 0.2408, 0.5984], ["Hf", 0.6095, 0.1058, 0.9026], ["N", 0.5297, 0.2834, 0.5858], ["O", 0.8703, 0.9738, 0.8823], ["O", 0.2837, 0.0531, 0.9494], ["Hf", 0.6373, 0.4137, 0.6181], ["O", 0.7756, 0.2943, 0.6403], ["N", 0.4604, 0.6136, 0.7282], ["Hf", 0.3646, 0.8482, 0.5438], ["N", 0.013, 0.3576, 0.7075], ["Hf", 0.2097, 0.7256, 0.9645], ["O", 0.5259, 0.9542, 0.9368], ["O", 0.8741, 0.8943, 0.4785], ["O", 0.5491, 0.7195, 0.9449], ["O", 0.0937, 0.3891, 0.6281], ["Hf", 0.47, 0.6257, 0.8961], ["O", 0.0305, 0.7432, 0.6285], ["N", 0.3139, 0.7421, 0.6038], ["O", 0.0278, 0.3459, 0.7997], ["O", 0.7428, 0.5224, 0.5821], ["O", 0.5685, 0.1502, 0.7587], ["O", 0.1072, 0.5212, 0.8645], ["N", 0.8493, 0.1748, 0.8004], ["N", 0.0334, 0.0422, 0.5186], ["Hf", 0.8991, 0.1134, 0.9295], ["Hf", 0.8327, 0.9502, 0.7058], ["O", 0.7472, 0.8045, 0.6792], ["O", 0.6704, 0.0529, 0.8365], ["Hf", 0.9811, 0.7438, 0.7875], ["O", 0.9988, 0.5667, 0.5769], ["O", 0.5172, 0.8253, 0.7688], ["N", 0.7674, 0.2285, 0.895], ["O", 0.3643, 0.0441, 0.7744], ["Hf", 0.0512, 0.9101, 0.8818], ["O", 0.5439, 0.2167, 0.9504], ["Hf", 0.2004, 0.9696, 0.7966], ["O", 0.7482, 0.7551, 0.5946], ["O", 0.0149, 0.9341, 0.8105], ["O", 0.6916, 0.0283, 0.6671], ["N", 0.3722, 0.8756, 0.4751], ["Hf", 0.197, 0.0876, 0.6924], ["Hf", 0.8904, 0.4915, 0.7302], ["O", 0.5419, 0.4597, 0.8987], ["O", 0.061, 0.4969, 0.5003], ["N", 0.2019, 0.2745, 0.526], ["O", 0.5914, 0.5415, 0.6632], ["Hf", 0.6754, 0.2557, 0.8032], ["Hf", 0.3489, 0.9293, 0.9], ["Hf", 0.4061, 0.2463, 0.6498], ["Hf", 0.1083, 0.7505, 0.6874], ["Hf", 0.8711, 0.6354, 0.6155], ["O", 0.7291, 0.9755, 0.756], ["N", 0.2089, 0.0128, 0.8618], ["O", 0.2261, 0.6126, 0.671], ["Hf", 0.5965, 0.7398, 0.7169], ["O", 0.5503, 0.5678, 0.4982], ["N", 0.8089, 0.7927, 0.8037], ["N", 0.9703, 0.2434, 0.5743], ["O", 0.5082, 0.3661, 0.7749], ["N", 0.3089, 0.5888, 0.9391], ["Hf", 0.3657, 0.9127, 0.6378], ["N", 0.3584, 0.8429, 0.9811], ["O", 0.0205, 0.6353, 0.7274], ["O", 0.4007, 0.3754, 0.9848], ["N", 0.2264, 0.771, 0.7955], ["O", 0.5631, 0.31, 0.6788], ["N", 0.7478, 0.3483, 0.7397], ["Hf", 0.9651, 0.2618, 0.6462], ["Hf", 0.3816, 0.2307, 0.7631], ["Hf", 0.1882, 0.4351, 0.8096], ["O", 0.9085, 0.4205, 0.8991], ["O", 0.7028, 0.5958, 0.7464], ["O", 0.2178, 0.7406, 0.5182], ["Hf", 0.404, 0.355, 0.8654], ["O", 0.3756, 0.0733, 0.6711], ["Hf", 0.8763, 0.1221, 0.5414], ["O", 0.9867, 0.8609, 0.7225], ["O", 0.868, 0.3618, 0.9955], ["N", 0.2851, 0.2626, 0.7043], ["O", 0.2209, 0.4896, 0.7502], ["Hf", 0.074, 0.399, 0.5584], ["O", 0.3577, 0.4303, 0.6486], ["O", 0.9044, 0.5694, 0.7941], ["O", 0.7307, 0.2023, 0.5114], ["O", 0.3889, 0.7684, 0.8657], ["O", 0.8736, 0.3768, 0.4747], ["O", 0.8506, 0.5407, 0.6684], ["N", 0.8928, 0.1342, 0.6966], ["Hf", 0.7215, 0.4116, 0.9019], ["O", 0.29, 0.2905, 0.9072], ["Hf", 0.5905, 0.121, 0.559], ["N", 0.0414, 0.2274, 0.957], ["Hf", 0.9187, 0.2955, 0.8497], ["O", 0.4923, 0.5325, 0.5863], ["Hf", 0.37, 0.3814, 0.5602], ["O", 0.5156, 0.0451, 0.5067], ["N", 0.1979, 0.812, 0.9094], ["O", 0.0183, 0.1698, 0.8743], ["Hf", 0.7399, 0.6283, 0.8186], ["Hf", 0.961, 0.5972, 0.8986], ["O", 0.2339, 0.5057, 0.5686], ["N", 0.5064, 0.7985, 0.6594], ["O", 0.2224, 0.9, 0.6825], ["O", 0.5351, 0.8012, 0.5611], ["Hf", 0.1628, 0.6679, 0.5771], ["Hf", 0.6298, 0.6494, 0.5499], ["O", 0.0439, 0.0022, 0.938], ["Hf", 0.1693, 0.1623, 0.9152], ["Hf", 0.981, 0.2121, 0.7524], ["Hf", 0.8308, 0.9798, 0.8178], ["N", 0.0208, 0.732, 0.857], ["O", 0.0992, 0.1254, 0.6376], ["O", 0.7391, 0.0519, 0.9555], ["O", 0.4666, 0.0067, 0.8569], ["O", 0.5594, 0.6418, 0.83], ["Hf", 0.587, 0.4599, 0.7266], ["O", 0.7794, 0.6047, 0.8842], ["Hf", 0.1648, 0.1217, 0.5689], ["Hf", 0.6488, 0.8866, 0.6238], ["O", 0.5163, 0.0095, 0.6036]]}, "definitions": "The barrier for holes is the channel's valence edge less the insulator's, and that for electrons is the insulator's conduction edge less the channel's. By our own rule, the glass's valence edge passes over one filled level for every 20 anions, which in oxides usually puts it 0.2 to 0.7 eV under the highest, and with nitrogen can put it further. Its conduction edge passes over up to as many empty levels that are spread over fewer than ten atoms.", "run_times": ["r²SCAN and HSE06 on the channel's crystal in our DFT code (8 atoms): 40 s on 16 vCPUs (AMD EPYC).", "melt, quench and vibrations of the glass with PET-MAD, 6 runs (104 atoms): 945 to 2,884 s each on 4 vCPUs (AMD EPYC, Intel Xeon).", "r²SCAN relaxation of the glass in our DFT code, 6 runs (104 atoms): 218 to 362 s each on 16 vCPUs (AMD EPYC, Intel Xeon).", "levels of the glass in our DFT code, once with HSE06 and twice with dielectric-dependent PBE0, 6 runs (104 atoms): 527 to 971 s each on 16 vCPUs (AMD EPYC, Intel Xeon).", "melt and quench of the insulator on the channel with PET-MAD, 10 runs (225 atoms): 524 to 1,427 s each on 16 vCPUs (AMD EPYC, Intel Xeon).", "r²SCAN relaxation of the stack in our DFT code, 10 runs (225 atoms): 191 to 977 s each on 16 vCPUs (AMD EPYC, Intel Xeon)."]}